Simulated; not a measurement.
{"formula": "Cu2HgSiTe3Se", "space_group": "Cm", "property": "quasiparticle band gap", "method": {"name": "G₀W₀ from HSE06 with the DFT code's correction for the incomplete basis, without phonons or spin–orbit coupling, but for the values that name the coupling", "program": "The DFT code, with the basis correction from", "known_error": "In our tests on 40 compounds of Cu, G₀W₀ from HSE06 with the basis correction and the self-energy's diagonal alone missed 27 measured band gaps by 0.2 eV on average (by 5% in the median) and by 0.9 at worst, and was too wide in 20 and too narrow in 7. It lay from 0.15 eV above to 0.96 eV above the 13 measured optical gaps, which excitons can lower, and differed from them by 14% in the median. Spin–orbit coupling was included in 1 of those tests."}, "notes": ["For the gap with spin–orbit coupling, each band edge is moved as the coupling moves it in r²SCAN.", "Coordinates of k are in the reciprocal axes of the conventional cell."], "structure": {"cell": {"a": 8.51, "b": 8.543, "c": 7.121, "beta": 126.05}, "sites": [["Cu", "4b", 0, 0.2365, 0], ["Hg", "2a", 0.5011, 0, 0.4891], ["Si", "2a", 0.0069, 0, 0.4757], ["Te", "2a", 0.6368, 0, 0.2091], ["Te", "4b", 0.1328, 0.2275, 0.7585], ["Se", "2a", 0.0989, 0, 0.2275]], "relaxed_in": "r²SCAN+rVV10", "starting_structure": "a calculated one from the Open Quantum Materials Database"}, "values": {"band_gap_eV": 0.94, "gap_type": "indirect, but nearly direct", "valence_top_at": "Γ", "conduction_bottom_at": "zone-boundary point k = (1, 0, −0.5)", "least_direct_gap_eV": 1.0, "least_direct_gap_at": "Γ", "numerical_error_eV": 0.25, "quasiparticle_weight_at_valence_top": 0.76, "quasiparticle_weight_at_conduction_bottom": 0.79, "gap_between_the_same_states_in_HSE06_eV": 0.71, "gap_between_the_same_states_with_bare_exchange_eV": 6.2, "band_gap_with_spin_orbit_eV": 0.86, "least_direct_gap_with_spin_orbit_eV": 0.91}, "ground_state": {"method": "r²SCAN+rVV10", "program": "dft", "energy_above_hull_meV_per_atom": 23, "band_gap_eV": 0.14, "band_gap_with_spin_orbit_eV": 0.0, "magnetic_order": "none"}, "notes_on_the_results": {"notes": ["On 64 k-points, with the screening and the empty bands cut off at 100 eV, G₀W₀'s gap is an unconverged 0.67 eV between the final edge states. Extrapolating the mesh, from 32 and 64 points, changes that by +0.05 eV. The DFT code's own correction for the incomplete basis, taken from two further runs on that finer mesh, one without it and one with it and with the program's own choice of bands and screening cutoff, changes it by +0.23 eV. The numerical error is about ±0.25 eV, mostly from the basis. The basis's share of that error isn't measured for this crystal, but is taken as 40% of the correction, and at least 0.25 eV.", "The compact d levels of Cu converge very slowly with the basis in GW, so where they form a band edge, the gap rests on the DFT code's correction for that basis, and may be off by a few tenths of an eV.", "With the coupling, r²SCAN's least direct gap is 0.19 eV. Its bands are taken not to be inverted, since the states on the gap's two sides don't exchange their weights on the elements.", "As is usual, this G₀W₀ takes only the self-energy's diagonal, and linearises the quasiparticle equation. The weights Z are from the runs without the basis correction.", "The DFT code gives the quasiparticle levels and their correction for the basis, and our own scripts extrapolate them in k-points and interpolate them onto a denser mesh of k-points."]}, "run_times": {"this_property": ["G₀W₀@HSE06 quasiparticle energies with their ground state (8 atoms, 32 k-points, 538 bands, 100 eV screening cutoff): 54 s on 16 vCPUs (AMD EPYC).", "G₀W₀@HSE06 quasiparticle energies with their ground state (8 atoms, 4×4×4 k-mesh, 538 bands, 100 eV screening cutoff): 91 s on 60 vCPUs (Intel Xeon).", "r²SCAN+rVV10 single point with band energies, 2 runs (8 atoms, 5×5×5 k-mesh): 18 s (bands at 2 k-points) and 22 s (bands at 22 k-points) on 4 vCPUs (AMD EPYC).", "G₀W₀@HSE06 quasiparticle energies without the basis correction, with their ground state (8 atoms, 4×4×4 k-mesh, 538 bands, 100 eV screening cutoff): 15 min on 4 vCPUs (Intel Xeon).", "G₀W₀@HSE06 quasiparticle energies with the basis correction, with their ground state (8 atoms, 4×4×4 k-mesh, 341 bands, 100 eV screening cutoff): 16 min on 4 vCPUs (Intel Xeon).", "r²SCAN single point, 2 runs (8 atoms): 12 s (48 k-points) and 28 s (200 k-points) on 4 vCPUs (AMD EPYC).", "r²SCAN single point with band energies (8 atoms, 5×5×5 k-mesh, bands at 172 k-points): 15 s on 16 vCPUs (AMD EPYC).", "r²SCAN single point with band energies, 2 runs (8 atoms, 5×5×5 k-mesh): 20 s (bands at 10 k-points) and 20 s (bands at 5 k-points) on 4 vCPUs (AMD EPYC).", "r²SCAN+SOC single point with band energies, 2 runs (8 atoms, 75 k-points): 16 s (bands at 8 k-points) and 33 s (with a search for the band edges over many further k-points) on 16 vCPUs (AMD EPYC).", "r²SCAN single point with band energies, 2 runs (8 atoms): 19 s (75 k-points, bands at 8 k-points) and 20 s (5×5×5 k-mesh, bands at 2 k-points) on 4 vCPUs (AMD EPYC).", "Together these used 4.3 vCPU-hours."]}}